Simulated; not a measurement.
{"formula": "Ba2GaSi3", "space_group": "Fmmm", "property": "electron–phonon coupling and superconductivity", "method": {"name": "An attempt at harmonic phonons and their coupling to the electrons by linear response in r²SCAN, without spin–orbit coupling", "program": "dft", "known_error": "In our tests, several metals that have been made had an imaginary phonon in PBEsol, and of the 48 that didn't, three had one in r²SCAN."}, "values": {"electron_phonon_coupling_lambda": null, "superconducting_temperature_K": null}, "structure": {"cell": {"a": 8.322, "b": 10.302, "c": 14.416}, "sites": [["Ba", "8f", 0.25, 0.25, 0.25], ["Ba", "8h", 0, 0.247, 0], ["Ga", "8i", 0, 0, 0.3335], ["Si", "8i", 0, 0, 0.1647], ["Si", "16n", 0.247, 0, 0.0823]], "relaxed_in": "r²SCAN", "starting_structure": "a calculated one from the Alexandria database"}, "ground_state": {"method": "r²SCAN", "program": "dft", "energy_above_hull_meV_per_atom": 20, "magnetic_order": "none"}, "notes_on_the_results": {"notes": ["No value is given. In r²SCAN it has an imaginary harmonic phonon, of 7.2i meV at q = (0, 0.67, 0) in the reciprocal axes of the cell that is given. The crystal may distort, or be held by its atoms' own motion, or the functional may be wrong. In that phonon, Si has 75% of the atoms' mean square displacement and Ga 25%. That displacement is 100% along b. Of the mean square motion between Si and its nearest neighbours (Si and Ga), nearly all is across the bonds. For the linear response, the crystal was first relaxed again in r²SCAN, where its volume is 0.2% larger."]}, "run_times": {"this_property": ["r²SCAN single point (12 atoms, 32 k-points): 12 s on 4 vCPUs (Intel Xeon).", "r²SCAN single point (12 atoms, 288 k-points): 10 s on 16 vCPUs (Intel Xeon).", "r²SCAN relaxation (12 atoms, 147 k-points, 4 steps): 44 s on 16 vCPUs (Intel Xeon).", "r²SCAN DFPT electron–phonon coupling with its ground state, Boltzmann resistivity and Eliashberg equations, stopped early after an imaginary phonon (12 atoms, 72 k-points, 9-point q-mesh): 3.4 min on 60 vCPUs (Intel Xeon).", "Together these used 3.7 vCPU-hours."]}}